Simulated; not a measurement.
{"formula": "MnGeAs2", "space_group": "I-42d", "property": "relaxed structure and ground state", "method": {"name": "PBE", "program": "dft", "in_general": "The crystal is relaxed with density functional theory in a plane-wave PAW code, using PBE, a GGA functional, with spin. DFT starts from a learned potential's guess (PET-MAD or PET-OMat) where that lies near the starting structure, and from the starting structure too where the guess goes far. A few collinear magnetic orders are tried wherever a moment survives, and the relaxation keeps the starting symmetry unless such an order lowers it. All this is at 0 K, for perfectly ordered crystals, without zero-point energy, spin–orbit coupling, a Hubbard U or long-range dispersion forces."}, "values": {"volume_Å3_per_atom": 23.62, "density_g_per_cm3": 4.88, "formation_energy_eV_per_atom": 0.019, "band_gap_eV": 0.54, "least_direct_gap_eV": 0.75, "magnetic_order": "antiferromagnetic", "net_spin_moment_μB_per_formula_unit": 0.0, "largest_atomic_spin_moment_μB": 3.72}, "structure": {"cell": {"a": 5.823, "c": 11.146}, "sites": [["Mn", "4a", 0, 0, 0], ["Ge", "4b", 0, 0, 0.5], ["As", "8d", 0.2522, 0.25, 0.125]], "relaxed_in": "PBE", "starting_structure": "a calculated one from the Alexandria database", "before_relaxation": {"space_group": "I-42d", "cell": {"a": 5.791, "c": 11.388}, "sites": [["Mn", "4a", 0, 0, 0], ["Ge", "4b", 0, 0, 0.5], ["As", "8d", 0.2445, 0.25, 0.125]]}}, "notes_on_the_results": {"notes": ["Relaxed MnGeAs₂: space group I-42d, 8 atoms in the primitive cell, 23.62 Å³ per atom, 4.88 g/cm³", "Neighbours: Mn has 4 As at 2.49 Å [MnAs₄ tetrahedron]. Ge has 4 As at 2.48 Å [GeAs₄ tetrahedron]. As has 2 Ge at 2.48 Å and 2 Mn at 2.49 Å.", "Formation energy: 0.019 eV per atom, from α-Mn (space group I-43m, taken as ferrimagnetic, unlike the real metal), Ge (space group Fd-3m) and grey As (space group R-3m).", "Magnetism: antiferromagnetic, with no net moment. Spins are opposed in all of the Mn–Mn pairs at 4.03 Å and in none at 5.82 Å. The spins form alternating (001) layers, 2.8 Å apart. The moments within atomic spheres, whose radii are about 0.4 of each atom's shortest bond and so grow with it, are Mn ±3.72 μB.", "This is the lowest state found from six collinear starts. On the structure relaxed from parallel spins, rougher runs with fewer k-points give the states these energies in meV per Mn, by the share of Mn–Mn pairs that are opposed: this order (all at 4.06 Å and none at 5.81 Å), −158; 3/4 at 4.06 Å and half at 5.81 Å, −129; half at 4.06 Å and none at 5.81 Å, −78; half at 4.06 Å and all at 5.81 Å, −74; parallel, 0. With each relaxed and with the full k-points, this state lies 172 meV per Mn below parallel spins. The list leaves out further states, from −66 up. In the list, the states at −78, −74 and 0 are metals.", "Band gap (PBE): 0.54 eV, indirect, from Γ to the zone-boundary point k = (0, 0, 1). The least direct gap is 0.75 eV, at a point near k = (0, 0, 0.22). Here k is in the reciprocal axes of the conventional cell."]}, "run_times": {"this_calculation": ["The learned potential PET-OMat, first guess at the structure, which DFT may not use (8 atoms): 14 s on 4 vCPUs (AMD EPYC).", "PBE single point, 7 runs (spin-polarised): from 8 s (8 atoms, 200 k-points, light settings) to 17 s (8 atoms, 432 k-points) on 4 vCPUs (AMD EPYC), summing to 83 s.", "PBE single point, 3 runs (16 atoms, 108 k-points, spin-polarised, light settings): 11 to 21 s each on 16 vCPUs, summing to 43 s.", "PBE relaxation, 2 runs (8 atoms, spin-polarised, 5 steps): 14 s (5×5×5 k-mesh) and 31 s (200 k-points) on 4 vCPUs (AMD EPYC).", "PBE single point with band energies (8 atoms, 200 k-points, bands at 97 k-points, spin-polarised): 11 s on 16 vCPUs (AMD EPYC).", "PBE single point with band energies (8 atoms, 200 k-points, bands at 21 k-points, spin-polarised): 17 s on 4 vCPUs (AMD EPYC).", "Together these used 25 vCPU-minutes."]}}